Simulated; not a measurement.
{"material": "amorphous Ta₃₈Ti₃₇Ni₂₅", "nominal_atomic_percent": {"Ni": 25.0, "Ta": 38.0, "Ti": 37.0}, "how_its_cells_were_made": "The learned potential PET-MAD-S 1.6 cooled 6 melts of about 100 atoms (starting temperature 2000 to 2500 K) at 16 to 19 K/ps, with its pressure corrected to DFT's, to 45% of their starting temperature, and then to 300 K in a few ps. VASP, in r²SCAN at one k-point, without spin, then relaxed each glass's atoms and volume at 0 K. So fast a quench leaves more disorder than a real glass has, and the composition may really crystallise or unmix.", "cell": "Number 2 of 6. One cell's values scatter about the glass's.", "atoms_in_the_cell": {"Ni": 25, "Ta": 38, "Ti": 37}, "structure": {"method": "A learned potential's quench, relaxed in r²SCAN by VASP.", "cubic_cell_side_angstrom": 11.675, "positions_angstrom": {"Ni": [[0.32, 3.13, 2.6], [2.67, 3.25, 3.95], [6.04, 7.85, 4.53], [5.9, 9.6, 10.71], [8.73, 10.06, 1.78], [9.12, 7.52, 2.1], [0.49, 4.75, 0.59], [1.26, 5.38, 3.0], [0.16, 6.81, 10.4], [6.42, 9.4, 2.61], [7.33, 6.08, 8.42], [2.46, 0.33, 8.56], [4.29, 11.34, 7.27], [1.11, 1.99, 9.27], [3.53, 11.18, 4.98], [11.45, 0.82, 2.58], [6.73, 6.53, 10.9], [6.97, 8.63, 6.67], [6.71, 2.33, 2.31], [5.62, 2.89, 10.11], [1.87, 9.29, 2.13], [3.76, 6.13, 6.84], [8.47, 5.17, 6.35], [7.83, 8.54, 9.59], [4.92, 11.29, 2.87]], "Ta": [[2.57, 7.32, 8.76], [4.59, 1.74, 0.99], [5.82, 6.95, 2.13], [7.61, 4.68, 1.48], [2.2, 4.38, 8.07], [3.07, 6.83, 1.68], [11.61, 3.0, 7.3], [9.07, 1.98, 6.11], [9.34, 3.89, 8.36], [11.42, 5.87, 7.48], [4.22, 8.61, 6.44], [0.49, 10.83, 0.93], [9.76, 3.32, 0.32], [4.6, 5.17, 9.14], [4.37, 3.81, 5.98], [9.48, 10.14, 8.52], [7.74, 1.22, 8.65], [6.34, 10.42, 8.24], [0.1, 8.65, 8.47], [3.95, 9.03, 3.53], [8.04, 6.08, 3.86], [3.74, 6.22, 4.32], [1.17, 10.76, 4.32], [9.59, 6.84, 9.28], [0.16, 7.23, 1.3], [4.66, 1.67, 4.13], [2.41, 0.77, 2.54], [2.52, 0.42, 11.14], [10.37, 5.11, 2.48], [5.28, 0.38, 10.31], [11.35, 0.14, 7.05], [7.47, 0.5, 3.9], [4.9, 4.72, 0.25], [6.66, 3.67, 7.63], [4.33, 7.61, 11.05], [3.91, 10.19, 0.78], [1.97, 10.16, 6.95], [6.18, 1.21, 6.37]], "Ti": [[3.53, 9.88, 9.37], [1.4, 4.75, 5.35], [10.6, 6.91, 4.61], [10.28, 4.27, 5.13], [5.9, 10.37, 5.16], [10.8, 9.28, 2.85], [1.53, 7.48, 6.31], [4.2, 2.12, 8.21], [7.35, 1.96, 11.63], [8.99, 7.52, 6.78], [10.08, 11.55, 4.28], [1.72, 8.75, 11.15], [0.52, 2.07, 0.29], [5.19, 4.29, 2.95], [2.33, 5.67, 10.94], [10.31, 9.11, 11.25], [8.39, 10.91, 6.26], [9.48, 0.54, 1.26], [0.2, 1.96, 4.73], [7.03, 3.48, 4.8], [7.56, 8.47, 0.38], [6.62, 11.32, 1.15], [5.61, 7.74, 8.73], [6.13, 6.15, 6.18], [7.56, 4.42, 10.3], [2.4, 1.52, 6.19], [2.63, 3.74, 1.6], [9.53, 6.17, 0.01], [11.57, 4.26, 9.97], [8.34, 9.02, 4.17], [9.28, 2.59, 3.14], [0.34, 11.04, 9.78], [8.18, 11.09, 10.68], [10.97, 9.31, 5.77], [10.24, 1.57, 9.83], [1.35, 7.74, 3.83], [2.95, 3.12, 10.54]]}}, "density": {"method": "The volume that VASP's r²SCAN gave after the learned potential's quench.", "known_error": "Against 31 measured amorphous metals it was 3% high on average, and its root-mean-square error in a change was 9%.", "g_per_cm3": 10.6}, "resistivity": {"method": "Calculated by the Kubo–Greenwood formula, in r²SCAN without spin, by our plane-wave PAW DFT code, at 500 eV on a shifted 3×3×3 mesh. The formula's delta function is broadened to a half-width of 0.1 eV at 1/e of its height. The conductivity is averaged over the axes. The structure is VASP's relaxed one, with no thermal motion, so the temperature enters only by the Fermi function. Spin–orbit coupling, localisation beyond the cell, and a real sample's impurities, voids and surfaces are left out.", "known_error": "It narrowly missed our bar on 93 measured amorphous metals with under 40% of Mn, Fe and Co. It was about 10% low on average, and the root-mean-square error of the logarithm was 26% (32% among films), against 53% for one constant. By a split made afterwards, the 71 that are based on transition metals give 21% against 28%, with 83% of clearly different pairs in the right order, where our bar is 85%. All ten that measure over 300 µΩ cm came out at 0.4 to 0.7 of that. Only one of the 93 held nitrogen, and none was a boride or phosphide of an early transition metal.", "at_300_k_microohm_cm": 175.0, "at_other_broadenings_microohm_cm": {"0.05 eV": 172.0, "0.2 eV": 163.0, "0.4 eV": 148.0}, "notes_on_the_results": {"cautions": ["Among the checked alloys that were calculated at 100 to 200 µΩ cm, one constant did as well as this method (22%), so a small difference from another such alloy may not be real."]}}, "density_of_states": {"method": "Our sums over the same levels, in r²SCAN without spin, by our plane-wave PAW DFT code, each broadened by exp(−x²/s²) with s = 0.15 eV, and counting both spins.", "known_error": "It wasn't checked against measurements. A measured Sommerfeld coefficient is larger than the bare one, by the electrons' coupling to vibrations and spins.", "at_the_fermi_level_per_ev_and_atom": 0.96}, "run_times": ["r²SCAN ground state and Kubo–Greenwood sums in our DFT code (100 atoms): 300 s on 16 vCPUs (AMD EPYC)."]}